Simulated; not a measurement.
{"molecule": "SnHMe", "what": "The cross section and rate for the ionisation of hydrido(methyl)tin by electrons, with its polarisability, in the gas", "formula": "CH4Sn", "ligands": {"Me": "methyl"}, "about": "Each species is calculated as one molecule in vacuum, in its lowest form found. Molecules are chosen to fill series, and some have never been made.", "series": ["The ions of MHMe, in the gas", "The ions of SnMeX, in the gas", "The ions of SnHX, in the gas", "The ions of SnHₙMe, in the gas", "The ions of SnH₂₋ₙMeₙ, in the gas", "The ions of SnHMeₙ, in the gas"], "method": {"structure": "The lowest form found of the neutral, a singlet, from starts that the learned potential OrbMol-v2 proposed. It was relaxed in ωB97X-D3(BJ), in PySCF.", "cross_section": "The binary-encounter-Bethe (BEB) model of Kim and Rudd (Phys. Rev. A 50, 3954), a formula with no fitted constant, on the binding and kinetic energies of Hartree–Fock orbitals from PySCF 2.15.1. Those are in def2-TZVP. The level with the largest share (94%) of the orbital that ωB97X-D3(BJ)'s ion lacks is moved to ωB97M-V's vertical ionisation energy, as is any that lies above that, and the others keep Hartree–Fock's energies, which are often too deep. The rates depend strongly on those levels, so they're rougher than the peak. It's the total over all the ions that a collision gives, but leaves out excitation followed by autoionisation. Orbitals of like energies are listed together. Atoms beyond Ne have that basis uncontracted, and SBKJC core potentials, after Huo and Kim (Chem. Phys. Lett. 319, 576). Ionisation from those cores is left out.", "on_G₀W₀'s_levels": "The same sum, on ωB97X-D3(BJ)'s orbitals in that basis, with their binding energies from PySCF's G₀W₀ (density-fitted, by analytic continuation), and with no level moved. Each estimates a band of the photoelectron spectrum, without spin–orbit coupling, though beyond about 20 eV a real band often breaks up into satellites. Levels that DFT puts deeper than 40 eV only keep DFT's energies, and are marked so. A level's make-up is Löwdin's, in the free atoms' orbitals.", "dipole_and_polarisability": "ωB97M-V without its VV10 term, in PySCF, with all electrons in x2c-TZVPPall and diffuse functions. The polarisability is the electronic part alone, from the dipole in small static fields."}, "checks_against_measurements": ["On 13 measured peak cross sections of main-group molecules (etchants, CO2 and halides of Si, Ga, Ge and Sn), BEB on Hartree–Fock's levels is off by a mean of 1.54 Å² (20.6%), and it misses the limits that were set beforehand (20% in values, 50% in their differences, and 85% of those with the right sign). Its mean signed error is -9.8%, and its largest is 3.71 Å². Its differences between related molecules are 38% off, and 10 of the 11 that are clearly not zero have the right sign. On those 13, BEB on G₀W₀'s levels is off by 22.7%, and misses the limits too. On 7 more (alcohols, oxides of nitrogen and C2H2), which are too few to judge, the two are off by 12.5% and 20.6%, or 16.1% and 19.5% with a rough value for SiMe4.", "The rates, and the cross sections away from the peak, aren't checked.", "On 240 measured photoelectron bands up to 20 eV, of 50 small closed-shell molecules with no metal (matched in order), G₀W₀ is off by a mean of 0.24 eV (1.6%) and at most 1.0 eV, which passes the limit of 3% that was set beforehand. On 58 measured first bands of closed shells, many with heavy atoms, G₀W₀ is off by a mean of 0.15 eV (1.3%) and at most 0.5 eV, which passes the limit of 3% that was set beforehand. Radicals' aren't checked.", "On 16 measured polarisabilities (of hydrides, halides, three metallocenes and OsO4), ωB97M-V is off by a mean of 0.31 Å³ (3.6%), which passes the limit of 6% that was set beforehand, as do its trends. It had no case like this one, so this counts as unchecked."], "vertical_ionisation_energy_eV": {"ωB97M-V": 8.39, "PBE0-D3(BJ)": 8.32, "r²SCAN-D4": 8.29, "B2GP-PLYP-D3(BJ)": 8.4, "CCSD(T)": 8.48}, "Hartree–Fock_orbitals_[binding_eV,kinetic_eV,electrons]": [[8.2, 13.0, 2, "moved to the ionisation energy"], [10.7, 18.5, 2], [14.8, 24.8, 4], [16.0, 11.4, 2], [25.1, 31.6, 2], [304.9, 435.9, 2]], "BEB_cross_section_Å²": {"10 eV": 0.531, "12 eV": 1.34, "15 eV": 2.5, "20 eV": 4.55, "30 eV": 6.9, "50 eV": 8.2, "70 eV": 8.1, "100 eV": 7.44, "200 eV": 5.44, "500 eV": 3.0, "1000 eV": 1.77}, "its_peak": {"eV": 56, "Å²": 8.24}, "BEB_rate_coefficient_for_Maxwellian_electrons_m³_per_s": {"kT = 2 eV": {"value": 6.4e-16, "with_the_methods'_highest_and_lowest_ionisation_energies": [6e-16, 6.8e-16]}, "kT = 3 eV": {"value": 3.8e-15, "with_the_methods'_highest_and_lowest_ionisation_energies": [3.6e-15, 3.9e-15]}, "kT = 5 eV": {"value": 1.8e-14, "with_the_methods'_highest_and_lowest_ionisation_energies": [1.8e-14, 1.9e-14]}, "kT = 10 eV": {"value": 7.5e-14, "with_the_methods'_highest_and_lowest_ionisation_energies": [7.4e-14, 7.6e-14]}}, "on_G₀W₀'s_levels": {"G₀W₀_levels_[binding_eV,kinetic_eV,electrons,make-up]": [[8.4, 14.2, 2, "48% Sn 5p, 23% Sn 5s"], [10.3, 18.8, 2, "35% C 2p, 34% H 1s"], [14.0, 25.2, 4, "58% C 2p, 36% H 1s"], [15.1, 11.2, 2, "54% Sn 5s, 23% H 1s"], [22.0, 32.1, 2, "51% C 2s, 39% H 1s"], [278.9, 435.5, 2, "99% C 1s", "DFT's"]], "BEB_cross_section_Å²": {"10 eV": 0.482, "12 eV": 1.34, "15 eV": 2.61, "20 eV": 4.84, "30 eV": 7.35, "50 eV": 8.69, "70 eV": 8.56, "100 eV": 7.85, "200 eV": 5.73, "500 eV": 3.15, "1000 eV": 1.86}, "its_peak": {"eV": 56, "Å²": 8.72}, "BEB_rate_coefficient_for_Maxwellian_electrons_m³_per_s": {"kT = 2 eV": 6.4e-16, "kT = 3 eV": 3.8e-15, "kT = 5 eV": 1.9e-14, "kT = 10 eV": 8e-14}, "agreement": "Its first level, at 8.45 eV, is 1% above ωB97M-V's vertical ionisation energy. Its peak is 6% above that on Hartree–Fock's levels, and its rate at kT = 3 eV is 2% above theirs."}, "in_ωB97M-V": {"dipole_moment_D": 0.56, "mean_polarisability_Å³": 9.21}, "atoms_in_ωB97X-D3(BJ)_Å": "Sn 0.000 0.000 0.000; H 1.482 -0.492 -0.833; C 0.442 -1.241 1.730; H 0.560 -2.282 1.413; H 1.396 -0.931 2.167; H -0.336 -1.185 2.492", "run_times": ["ωB97X-D3(BJ) relaxations of a neutral species, with its vibrations, and its single points in four functionals and with spin–orbit coupling, and its ions at that structure, its Hartree–Fock orbitals and its dipole in small fields, in PySCF (6 atoms): 205 s on 4 vCPUs (AMD EPYC).", "ωB97X-D3(BJ) single points of a neutral and its cation, with the neutral's Hartree–Fock orbitals and G0W0 levels, in PySCF (6 atoms): 22 s on 4 vCPUs (Intel Xeon)."]}